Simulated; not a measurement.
{"formula": "Ca2LaPd", "space_group": "Pnma", "property": "electric field gradients and quadrupole couplings", "method": {"name": "r²SCAN", "program": "our DFT code", "known_error": "In our tests on 74 crystals, none a known magnet or with a U, 83 quadrupole couplings lay typically 10% from the measured ones, but small ones can be far off, and in four salts with nearly degenerate d orbitals Fe's Mössbauer splittings were mostly 1.6 to 3 times too large."}, "notes": ["The gradients are for atoms at rest. Vzz is the tensor's principal value of largest size. A coupling is the size of eQVzz/h, for the isotope's tabulated quadrupole moment Q (Stone, IAEA, INDC(NDS)-0833, 2021).", "The gradient at Pd is what is left of large parts that cancel. In our repeats of gradients over 0.3 × 10²¹ V/m² that passed our other checks, our DFT code's and VASP's sizes differed by over a quarter at 3 of 36 sites of Pd and 12 of 55 of Pt.", "The gradients are those of the magnetic state, whose order, uneven filling of the orbitals or slight distortion can give a site a gradient or an asymmetry that the structure's symmetry forbids. Where it makes a site's atoms differ, the largest is given. An NQR line leaves out the hyperfine field of that order, which would split it."], "caution": "Some of these results are doubtful; see the notes after them.", "values": {"sites": {"Ca": {"Vzz_1e21_V_per_m2": 1.28, "asymmetry": 0.44, "isotope": "43Ca", "quadrupole_coupling_size_MHz": 1.26, "highest_NQR_line_MHz": 0.266}, "La": {"Vzz_1e21_V_per_m2": -3.48, "asymmetry": 0.4, "Vzz_axis": "at 13° to its shortest bond (to Pd)", "isotope": "139La", "quadrupole_coupling_size_MHz": 17.4, "highest_NQR_line_MHz": 3.66}, "Pd": {"Vzz_1e21_V_per_m2": -10.1, "asymmetry": 0.68, "isotope": "105Pd", "quadrupole_coupling_size_MHz": 161, "highest_NQR_line_MHz": 44.8}}}, "structure": {"cell": {"a": 7.609, "b": 10.207, "c": 6.635}, "sites": [["Ca", "8d", 0.1734, 0.0679, 0.1659], ["La", "4c", 0.0422, 0.25, 0.6434], ["Pd", "4c", 0.3777, 0.25, 0.4553]], "relaxed_in": "r²SCAN", "starting_structure": "a calculated one from the Alexandria database"}, "ground_state": {"method": "r²SCAN", "program": "our DFT code", "energy_above_hull_meV_per_atom": 36, "magnetic_order": "ferromagnetic", "kind_of_order_is_decided_in_this_method": false}, "notes_on_the_results": {"notes": ["At Ca and Pd, a coarser mesh of k-points may change the gradient by up to a quarter, or by 0.04 × 10²¹ V/m² where it is small.", "The remaining notes are on the crystal's structure and ground state.", "The magnetic order is undecided, since a rougher run with opposed spins, which are slight within the atomic spheres, ended near or below parallel spins and wasn't followed up. DFT often gives a metal weak moments that the real one lacks, so this one's may not be real."]}, "run_times": {"this_property": ["Our DFT code, r²SCAN single point with electric field gradients, 2 runs (16 atoms, spin-polarised): 60 s (180 k-points) and 3.5 min (400 k-points) on 16 vCPUs."]}}